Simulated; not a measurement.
{"formula": "Cu2NiPS4", "space_group": "I-4", "property": "magnetic ordering temperature, exchange couplings and magnons", "method": {"name": "r²SCAN linear response, with a classical Monte Carlo", "program": "The DFT code and UppASD 6.0.2"}, "notes": ["These values belong to the calculated collinear order, which may well not be the real one, and another order would have others.", "The spins are turned slightly, with all the electrons free to relax, and the energy is mapped on E = −Σ J e·e over pairs of unit vectors, so a positive J favours parallel spins.", "The model leaves out anisotropy, which can hold a collinear order against a small gain.", "The Curie–Weiss temperature is much rougher than an ordering temperature, and can have the wrong sign where couplings compete.", "A coupling's neighbours are the number of such pairs that an atom of its first site has, on average.", "With the same couplings, quantum spins S would have mean-field and Curie–Weiss temperatures (S + 1)/S times as large as these classical ones.", "The remaining notes are on the crystal's structure and ground state.", "r²SCAN can choose the wrong magnetic order, or give one to a crystal that really has none."], "caution": "Some of these results are doubtful; see the notes after them.", "structure": {"cell": {"a": 5.133, "c": 10.296}, "sites": [["Cu", "2a", 0, 0, 0], ["Cu", "2c", 0, 0.5, 0.25], ["Ni", "2b", 0, 0, 0.5], ["P", "2d", 0, 0.5, 0.75], ["S", "8g", 0.2298, 0.2611, 0.629]], "relaxed_in": "r²SCAN", "starting_structure": "a calculated one from the Alexandria database"}, "values": {"neel_temperature_K": null, "mean_field_temperature_K": null, "curie_weiss_temperature_K": -32, "model_keeps_the_order": false, "magnon_bandwidth_meV": null, "mean_spins_with_what_they_induce_μB": {"Ni": 0.97}, "chief_couplings": [{"pair": "Ni–Ni", "distance_Å": 5.13, "neighbours": 2, "spins": "opposed", "J_meV": -2.97}, {"pair": "Ni–Ni", "distance_Å": 5.13, "neighbours": 2, "spins": "opposed", "J_meV": -0.39}, {"pair": "Ni–Ni", "distance_Å": 6.3, "neighbours": 4, "spins": "parallel", "J_meV": -0.25}, {"pair": "Ni–Ni", "distance_Å": 6.3, "neighbours": 4, "spins": "opposed", "J_meV": 0.02}, {"pair": "Ni–Ni", "distance_Å": 7.26, "neighbours": 2, "spins": "parallel", "J_meV": -0.37}, {"pair": "Ni–Ni", "distance_Å": 7.26, "neighbours": 2, "spins": "parallel", "J_meV": 0.1}, {"pair": "Ni–Ni", "distance_Å": 9.61, "neighbours": 4, "spins": "parallel", "J_meV": -0.23}, {"pair": "Ni–Ni", "distance_Å": 9.61, "neighbours": 4, "spins": "opposed", "J_meV": 0.17}, {"pair": "Ni–Ni", "distance_Å": 9.61, "neighbours": 8, "spins": "half opposed", "J_meV": 0.0}]}, "ground_state": {"method": "r²SCAN", "program": "dft", "energy_above_hull_meV_per_atom": 82, "magnetic_order": "antiferromagnetic"}, "notes_on_the_results": {"notes": ["In this calculation it is an insulator, with a gap of 0.26 eV. That is judged on a k-mesh, between whose points so narrow a gap may close.", "All of one atom's couplings add up to: Ni +4.06 meV. In such a sum each counts as positive where it favours this order. The model fades them out between 7 and 14 Å, and each sum is of the faded ones, though the chief couplings are given whole. Pairs that the crystal's symmetry relates have different couplings in this order, which no Heisenberg model on a rigid lattice would give. One cause may be that the order strains the cell, so that the pairs' lengths differ from those listed by up to 0.15 Å. The couplings are therefore averaged, and then add up to: Ni +6.20 meV. In the model, parallel spins lie 7.3 meV per spin above this order, with the structure held.", "In the model this order is stable against every small turn, so no spiral, canting or other order lies lower. That is for the averaged couplings. With those that were calculated, a small turn lowers this order's energy markedly, so a canted state or another order may lie lower.", "In a classical Monte Carlo (UppASD) it orders at 12 K, against 24 K in mean field.", "Magnons, by UppASD's linear spin-wave theory without anisotropy: their band is 14 meV wide, and long waves travel at 7.7 km/s in the fastest direction. The long waves' speed in the slowest direction couldn't be settled.", "Since the couplings that were calculated leave this order far from stable, neither its ordering temperatures nor its magnons count as values.", "The response is on a k-mesh of 144 points, with a smearing of 0.05 eV.", "For Cr, Mn, Fe and Ni, r²SCAN's couplings are usually too strong (judging by Alaei et al., arXiv:2504.15764). Classical spins order too low, which partly hides that in the temperature.", "The remaining notes are on the crystal's structure and ground state.", "In its magnetic order, a distortion strains the crystal by up to 2.8% and shifts atoms by up to 0.04 Å, which is averaged out in the structure that is given.", "Calculated moments can open a gap as narrow as this crystal's in one that is really a metal, as r²SCAN's do in TaSe₂, though a real gap may also be wider."]}, "run_times": {"this_property": ["r²SCAN single point (16 atoms, 60 k-points, spin-polarised, light settings): 33 s on 4 vCPUs (AMD EPYC).", "r²SCAN single point with exchange couplings (16 atoms, 144 k-points, spin-polarised): 7.5 min on 16 vCPUs (Intel Xeon).", "UppASD, classical Heisenberg Monte Carlo temperature scan with the model's ground state and spin waves (2 spins and 78 couplings per cell, supercells of some thousands of spins): 3.5 min on 2 vCPUs (AMD EPYC).", "Together these used 2.1 vCPU-hours."]}}